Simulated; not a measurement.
{"material": "amorphous Ta₆₆Ge₂₉Nb₅ oxide", "family": "optical oxide films and glasses", "design": {"base": "Ta", "second": "Nb", "second_percent": 5, "third": "Ge", "third_percent": 29, "fourth": null, "fourth_percent": 0}, "nominal_atomic_percent": {"Ge": 8.64, "Nb": 1.49, "O": 70.19, "Ta": 19.67}, "method": "One cell of this glass, which learned potentials quenched from the melt and DFT then relaxed. One cell's values scatter about the glass's. Springs kept the hot anions from pairing. So fast a quench leaves more disorder than a real glass has, and the composition may really crystallise or unmix. VASP then calculated the cells in r²SCAN+rVV10 at one k-point, without spin. A cell counts as relaxed if no force is over 0.15 eV/Å. A learned potential proposes how the ions follow a strain or a field, and directions in which it slides are pinned. That can leave one cell's modulus a fifth too high. The moduli are Voigt's averages, an upper bound. Neighbours are counted within 1.32 times the cation's usual distance to its three nearest anions, and their means are over the cations. The mean bond length averages each kind of bond's median. The formation energy is from the elements' crystals and molecules, whose runs had their own cutoff and k-meshes, with no correction. The electrons' responses are plain r²SCAN's. The spectrum is of independent electrons on a finer mesh, with the empty bands raised by HSE06's shift. Tauc's line is fitted where α is 30,000 to 200,000 per cm, and no gap is given where it ends well below the cells' lowest transitions. The index is at 633 nm, from ε∞ in a finite field, with that spectrum's dispersion.", "check_against_measurements": {"summary": "Against measurements on dense films and bulk glasses of oxides and oxynitrides, this method's mean error, and its root-mean-square error in a change, were: density 1% low and 5% (45 cases); Young's modulus 18% low and 21% (29 cases); index 1% high and 3% (34 cases); dielectric constant κ 3% low and 37% (76 cases); Tauc gap 13% low and 23% (31 cases, and 1 with no value). Over amorphous materials of all sorts, they were 1% high and 2% for 50 bond lengths, and 1% high and 13% for 53 coordination numbers. No formation energy or thermal conductivity was compared.", "properties": {"density": {"bar": "met", "least_change_taken_as_resolved": "12%"}, "Young's modulus": {"bar": "missed, with an error in a change of 21% (23% among films), against a bar of 11% and 64% for predicting no change", "least_change_taken_as_resolved": "26%"}, "refractive index": {"bar": "missed, with an error in a change of 4.1% among films, against a bar of 3.5% and 19% for predicting no change", "least_change_taken_as_resolved": "7%"}, "dielectric constant κ": {"bar": "missed, with an error in a change of 37% (45% among films), against a bar of 15% and 90% for predicting no change", "least_change_taken_as_resolved": "57%"}, "Tauc gap": {"bar": "missed, with an error in a change of 23%, against a bar of 9% and 39% for predicting no change", "least_change_taken_as_resolved": "26%"}, "mean bond length": {"bar": "missed, with an error in a change of 2.7% among films, against a bar of 2% and 22% for predicting no change", "least_change_taken_as_resolved": "4%"}, "mean coordination number": {"bar": "missed, with an error in a change of 13% (15% among films), against a bar of 10% and 69% for predicting no change", "least_change_taken_as_resolved": "17%"}}}, "atoms_in_the_cell": {"Ge": 9, "Nb": 1, "O": 68, "Ta": 19}, "density_g_per_cm3": 6.172, "youngs_modulus_gpa": 60.519, "mean_coordination": 5.0, "mean_bond_length_angstrom": 1.898, "formation_energy_ev_per_atom": -2.637, "static_dielectric_constant": 14.472, "refractive_index": 1.956, "tauc_gap_ev": 4.931, "bulk_modulus_gpa": 33.456, "shear_modulus_gpa": 25.247, "electronic_dielectric_constant": 3.687, "hse06_gap_between_levels_at_gamma_ev": 5.019, "failures": [], "structure_from_the_learned_potential": {"cubic_cell_side_angstrom": 11.339, "positions_angstrom": {"Ge": [[7.716, 4.871, 3.56], [11.119, 10.073, 10.317], [9.88, 4.503, 10.748], [4.776, 2.791, 5.641], [6.542, 1.609, 10.328], [10.01, 8.211, 8.277], [1.092, 6.637, 4.948], [11.019, 2.589, 1.58], [9.184, 0.513, 0.167]], "Nb": [[0.561, 1.924, 9.467]], "O": [[3.635, 1.635, 1.907], [8.656, 7.679, 9.223], [8.253, 1.694, 10.692], [6.429, 5.906, 4.298], [4.938, 7.449, 1.952], [2.098, 0.061, 3.663], [4.906, 3.431, 4.043], [3.951, 5.351, 8.33], [10.504, 3.183, 9.739], [6.029, 0.059, 9.715], [9.999, 3.919, 1.083], [4.049, 3.296, 10.354], [5.648, 5.647, 10.714], [9.819, 8.421, 2.241], [5.871, 1.69, 6.624], [0.304, 0.058, 9.286], [8.07, 6.041, 2.303], [6.133, 8.38, 9.351], [11.313, 8.602, 9.406], [10.729, 6.31, 4.911], [10.487, 6.794, 7.457], [3.59, 8.54, 8.541], [5.938, 2.071, 0.536], [1.783, 6.493, 8.862], [1.111, 7.726, 3.616], [10.63, 1.788, 3.083], [7.317, 8.963, 2.937], [6.174, 4.021, 6.366], [1.297, 2.458, 7.873], [1.888, 2.0, 10.685], [11.254, 4.316, 6.665], [2.341, 9.147, 2.023], [6.44, 2.898, 9.055], [4.023, 9.859, 10.83], [1.331, 3.037, 1.774], [8.86, 4.521, 4.773], [8.785, 10.434, 4.675], [8.728, 4.052, 7.405], [2.089, 4.774, 11.31], [8.308, 5.197, 10.486], [0.57, 7.18, 0.951], [7.207, 7.724, 0.315], [8.537, 1.066, 8.019], [1.944, 7.463, 6.259], [10.988, 10.395, 3.18], [4.306, 4.057, 1.577], [4.705, 10.147, 4.607], [4.064, 1.138, 5.168], [9.578, 9.675, 7.411], [8.399, 1.712, 5.652], [4.43, 10.662, 7.602], [4.637, 10.265, 1.939], [9.398, 10.414, 10.555], [10.951, 5.781, 10.344], [3.445, 3.423, 6.567], [1.222, 2.239, 4.937], [1.887, 5.068, 5.034], [4.835, 6.987, 6.501], [10.821, 0.266, 5.766], [8.572, 0.021, 1.73], [10.765, 1.301, 0.357], [7.234, 3.496, 2.628], [2.933, 7.47, 11.222], [8.069, 6.627, 6.368], [5.755, 1.024, 3.224], [6.56, 5.745, 8.358], [7.062, 10.664, 6.449], [0.431, 9.886, 0.545]], "Ta": [[8.971, 11.226, 6.468], [0.371, 0.635, 4.15], [4.994, 9.802, 9.269], [9.74, 5.438, 6.296], [4.042, 0.109, 3.23], [2.943, 3.118, 0.704], [1.568, 3.523, 6.163], [3.784, 8.712, 1.039], [7.244, 6.71, 9.913], [6.355, 5.937, 6.266], [0.426, 8.613, 2.077], [5.144, 4.457, 9.417], [1.405, 6.348, 10.716], [6.819, 7.424, 2.059], [8.996, 9.975, 2.932], [7.693, 2.542, 7.14], [5.296, 11.16, 6.067], [5.53, 2.703, 2.339], [3.154, 7.034, 7.644]]}}, "structure_relaxed_by_dft": {"cubic_cell_side_angstrom": 11.236, "positions_angstrom": {"Ge": [[7.764, 4.769, 3.389], [11.026, 9.972, 10.318], [9.717, 4.532, 10.731], [4.739, 2.678, 5.458], [6.513, 1.565, 10.116], [9.916, 8.071, 8.325], [1.092, 6.78, 5.055], [10.915, 2.641, 1.645], [9.068, 0.518, 0.281]], "Nb": [[0.509, 1.895, 9.506]], "O": [[3.59, 1.57, 1.808], [8.569, 7.517, 9.256], [8.211, 1.653, 10.554], [6.438, 5.895, 4.04], [4.773, 7.382, 2.052], [2.052, 0.155, 3.665], [4.785, 3.393, 3.889], [3.801, 5.216, 8.055], [10.44, 3.235, 9.742], [5.988, 0.032, 9.499], [9.856, 3.942, 1.167], [3.934, 3.204, 10.143], [5.427, 5.545, 10.478], [9.839, 8.388, 2.225], [5.871, 1.586, 6.385], [0.138, 0.07, 9.212], [8.111, 5.945, 2.151], [6.08, 8.307, 9.323], [0.003, 8.464, 9.452], [10.716, 6.202, 4.801], [10.382, 6.739, 7.364], [3.638, 8.32, 8.373], [5.872, 2.01, 0.419], [1.718, 6.426, 8.718], [1.258, 7.726, 3.616], [10.513, 1.886, 3.164], [7.276, 8.804, 2.956], [6.139, 3.95, 6.146], [1.343, 2.48, 7.959], [1.86, 1.842, 10.691], [11.118, 4.256, 6.653], [2.498, 9.341, 2.138], [6.363, 2.833, 8.835], [3.895, 9.819, 10.628], [1.335, 3.096, 1.798], [8.829, 4.424, 4.676], [8.828, 10.096, 4.761], [8.611, 4.047, 7.294], [2.029, 4.75, 11.129], [8.096, 5.057, 10.413], [0.672, 7.244, 0.998], [6.943, 7.46, 0.438], [8.394, 1.043, 7.944], [1.747, 7.86, 6.285], [10.898, 10.41, 3.171], [4.326, 4.01, 1.464], [4.615, 9.93, 4.425], [4.013, 1.034, 4.981], [9.491, 9.571, 7.523], [8.403, 1.611, 5.541], [4.309, 10.537, 7.423], [4.852, 10.19, 1.716], [9.314, 10.228, 10.697], [10.766, 5.85, 10.362], [3.501, 3.199, 6.548], [1.219, 2.39, 4.991], [2.103, 5.402, 5.684], [4.738, 6.919, 6.245], [10.762, 0.252, 5.823], [8.445, 0.097, 1.862], [10.654, 1.328, 0.43], [7.211, 3.344, 2.573], [2.921, 7.462, 11.087], [7.984, 6.599, 6.179], [5.687, 0.931, 3.145], [6.431, 5.713, 8.176], [6.99, 10.481, 6.363], [0.63, 9.92, 0.571]], "Ta": [[8.91, 11.051, 6.472], [0.38, 0.737, 4.211], [4.9, 9.697, 9.107], [9.648, 5.384, 6.198], [3.961, 11.218, 3.055], [2.905, 3.122, 0.641], [1.614, 3.539, 6.342], [3.806, 8.695, 1.027], [7.056, 6.638, 9.914], [6.278, 5.878, 6.185], [0.533, 8.677, 2.128], [5.004, 4.352, 9.148], [1.372, 6.382, 10.587], [6.654, 7.213, 2.278], [8.931, 9.86, 2.961], [7.621, 2.503, 6.962], [5.23, 10.956, 5.891], [5.492, 2.595, 2.234], [3.018, 6.935, 7.39]]}}, "run_times": ["melt and quench on the learned potential PET-MAD-S 1.6 (with VASP's single points, to correct its pressure), 6 runs (97 to 101 atoms): 6,169 to 7,668 s each on 4 vCPUs (AMD EPYC).", "r²SCAN+rVV10 relaxation in VASP, 6 runs (97 to 101 atoms): 475 to 3,402 s each on 16 vCPUs (AMD EPYC).", "r²SCAN response to a field in VASP, 4 runs (97 to 101 atoms): 1,299 to 3,946 s each on 16 vCPUs (AMD EPYC, Intel Xeon).", "r²SCAN+rVV10 force constants in VASP, 4 runs (97 to 101 atoms): 930 to 1,409 s each on 16 vCPUs (AMD EPYC, Intel Xeon).", "r²SCAN+rVV10 elastic constants in VASP, 6 runs (97 to 101 atoms): 1,668 to 3,182 s each on 16 vCPUs (AMD EPYC, Intel Xeon).", "HSE06 levels in VASP, 4 runs (97 to 101 atoms): 315 to 397 s each on 16 vCPUs (AMD EPYC).", "r²SCAN optical spectrum in VASP, 4 runs (97 to 101 atoms): 677 to 929 s each on 16 vCPUs (AMD EPYC, Intel Xeon)."]}